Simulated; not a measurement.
{"formula": "AgInP2Se6", "space_group": "P-31c", "property": "point defect", "of": {"defect": "Sb on Se's site"}, "method": {"name": "r²SCAN+rVV10 supercell at one k-point, searched from several starting structures in PBEsol, corrected for its size, and set against HSE06's band edges", "program": "VASP 6.6.1, with our DFT code for the band edges and the permittivity, and pydefect 0.10.1 for the correction", "known_error": "Twenty-four acceptors' levels were 0.26 eV from measured ones on average, and mostly too deep; formation energies were 0.5 eV off for Schottky and Frenkel pairs, nearly all in halides, and a like calculation of neutral oxygen vacancies was 0.8 eV off."}, "notes": ["Charges from +1 to −3 were calculated, in a supercell of 60 atoms whose images lie 11.2 Å apart. There, at one mean-value k-point, away from Γ, VASP relaxed 17 defect structures with PBEsol, and then, with r²SCAN+rVV10, the best at each charge that the defect held. A relaxation stops, often at its first step in the second functional, once it is predicted to gain under 4 meV more in the first or 8 meV in the second, and that gain is counted. One that runs out of steps may have up to 50 meV left. The size correction (after Kumagai and Oba) uses a static permittivity of 6.7 to 16.1 by axis.", "Only the nearest neighbours are listed, so longer bonds may be left out.", "The remaining notes are on the crystal's structure and ground state.", "r²SCAN+rVV10 puts Cu's and Ag's filled d levels too high, so such a compound's gap is typically 0.6 to 1.1 eV too narrow, and can close."], "caution": "Some of these results are doubtful; see the notes after them.", "structure": {"cell": {"a": 6.492, "c": 13.416}, "sites": [["Ag", "2c", "1/3", "2/3", 0.25], ["In", "2a", 0, 0, 0.25], ["P", "4f", "1/3", "2/3", 0.6656], ["Se", "12i", 0.0159, 0.3373, 0.6183]], "relaxed_in": "r²SCAN+rVV10", "starting_structure": "a measured one from the Crystallography Open Database"}, "values": {"stable_charges": null, "transition_levels": null, "formation_energy_with_fermi_level_at_valence_band_top_eV": null, "formation_energy_with_fermi_level_in_mid_gap_eV": null}, "ground_state": {"method": "r²SCAN+rVV10", "program": "our DFT code", "energy_above_hull_meV_per_atom": 0, "magnetic_order": "none"}, "notes_on_the_results": {"notes": ["The band edges are HSE06's, by our DFT code, 1.4 eV apart. Aligned by the mean electrostatic potential, HSE06's valence-band top lies 0.35 eV below r²SCAN+rVV10's, and its conduction-band bottom 0.19 eV above r²SCAN+rVV10's, whose gap is 0.91 eV with the supercell's settings. Unless it is said below, a deep level stays put while those edges move, so its depth changes by that edge's shift.", "The defect's levels aren't settled, since at a charge of −3 the whole cell rearranged. Started from the same rearrangement, the perfect supercell gains nothing that matters in PBEsol, so the rearrangement is the defect's own, and reaches too far for this cell.", "The study goes on without counting those runs of the defect, so none of the numbers below is settled. As the Fermi level rises through the gap, the defect's charge goes from +1 to −1. (+1/−1) isn't settled: at a charge of 0, the search for a trapped hole found only one that has at most a quarter of its orbital on any one atom, and whose depth this method can't give. Such a carrier can still be a small polaron that one atom shares with its neighbours. By r²SCAN or r²SCAN+rVV10, with the self-interaction taken out, most that we examined had over two thirds of their orbital on seven atoms. Whatever that state's energy, the charges +1 and −1 cross 0.72 eV above the valence-band top and 0.73 eV below the conduction-band bottom, so the acceptor level is at least that deep. The charge of +1 may not be stable at all, since the state at a charge of 0 may lie lower.", "At a charge of −1, it has 1 P at 2.50 Å, 1 Se at 2.66 Å and 1 In at 2.90 Å, where Se had 1 P at 2.19 Å and 1 In at 2.78 Å, and lies 0.4 Å off the site, and one Se atom has moved 1.1 Å towards the defect's site. At a charge of +1, it has 1 P at 2.61 Å, 1 Ag at 2.81 Å and 1 In at 2.91 Å, where Se had 1 P at 2.19 Å, 1 In at 2.78 Å and 1 Ag at 2.86 Å, and lies 0.6 Å off the site.", "Formation energy, not settled: 1.63 eV with the Fermi level in mid-gap (0.92 eV at the valence-band top and 0.91 eV at the conduction-band bottom), under the conditions of growth that favour the defect most, with chemical potentials, counted from the elements at 0 K, of −0.31 eV for Sb and −0.28 eV for Se, in equilibrium with solid Ag₃P₁₁ from the Materials Project, solid Sb₂Se₃ from the Materials Project, solid AgInSe₂ from the Materials Project and solid InSbSe₃ from the Materials Project.", "At a charge of −3 at least one starting structure didn't settle, or rearranged the whole cell, and is left out.", "These further numbers aren't settled. A state at a charge of 0 isn't counted, since a carrier might trap itself more deeply. Another state at a charge of −3 isn't counted, since the whole cell rearranged. If they are counted, then by r²SCAN+rVV10's own states, at +1, 0, −1 and −3, (+1/0) lies 0.65 eV above the valence-band top, (0/−1) lies 0.66 eV below the conduction-band bottom and the uncounted state at a charge of −3 misses being stable by 0.43 eV. The formation energy in mid-gap is then 1.57 eV, under the conditions of growth that favour the defect most. At a charge of 0 the search for a trapped hole found one that is bound by 0.72 eV, but only 18% of it lies on its leading atom. The distortion that traps the hole costs 0.30 eV, so that its light would peak at 0.43 eV."]}, "run_times": {"this_property": ["Our DFT code, r²SCAN single point, 2 runs (20 atoms): 15 s (32 k-points) and 25 s (108 k-points) on 4 vCPUs (AMD EPYC).", "Our DFT code, r²SCAN single point with band energies, 5 runs (20 atoms, 75 k-points): from 8 s (bands at 15 k-points) to 16 s (bands at 55 k-points) on 16 vCPUs (AMD EPYC), summing to 51 s.", "Our DFT code, HSE06 single point with band energies (20 atoms, 48 k-points, bands at 2 k-points): 2.8 min on 32 vCPUs (AMD EPYC).", "Our DFT code, HSE06 single point (20 atoms, 48 k-points): 3.5 min on 16 vCPUs (AMD EPYC).", "Our DFT code, r²SCAN single point with band energies (20 atoms, 48 k-points, bands at 4 k-points): 24 s on 4 vCPUs (AMD EPYC).", "Our DFT code, r²SCAN DFPT Γ-point phonons, permittivity and Born charges with their ground state (20 atoms, 75 k-points, further k-points of its own for the field's response): 3.4 min on 16 vCPUs (AMD EPYC).", "pydefect, finite-size charge corrections, 35 runs: 2 to 6 s each on 4 vCPUs (AMD EPYC), summing to 98 s.", "Its runs, timed or not, include those on the perfect crystal, and any on an element, but not those behind its hull of competing phases."]}}